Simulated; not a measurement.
{"formula": "Ni3Pt2", "space_group": "R-3m", "property": "plasma frequency and Fermi velocity", "method": {"name": "r²SCAN", "program": "The DFT code and BoltzTraP2 26.3.1", "known_error": "In our tests on 28 metals, its plasma frequencies missed the measured ones by 13% in the median and were mostly too high, most of all in the magnets Fe and FeSn, at 1.7 and 2.6 times the measured."}, "notes": ["BoltzTraP2 interpolated the bands from 299 irreducible k-points. The sums over the Fermi surface are at 300 K, without spin–orbit coupling. The plasma frequency is Drude's, unscreened. All electrons are taken to have one mean free path λ, which isn't calculated. Correlations that make electrons heavier are left out.", "These are the figures of the magnetic order that is given, and can change much with that order.", "The remaining notes are on the crystal's structure and ground state.", "r²SCAN can give a metal moments that are too large, or that the real one lacks, and can choose the wrong order."], "caution": "The crystal's structure or ground state is in some doubt; see the notes after the results.", "structure": {"cell": {"a": 2.67, "c": 31.325}, "sites": [["Ni", "3a", 0, 0, 0], ["Ni", "6c", 0, 0, 0.1967], ["Pt", "6c", 0, 0, 0.4012]], "relaxed_in": "r²SCAN", "starting_structure": "a calculated one from the Alexandria database"}, "values": {"plasma_frequency_eV": 6.55, "rms_fermi_velocity_1e5_m_per_s": 5.58, "resistivity_times_mean_free_path_1e-16_ohm_m2": 7.51, "lowest_plasma_frequency_eV": 4.66, "highest_plasma_frequency_eV": 7.31, "resistivity_times_mean_free_path_along_best_axis_1e-16_ohm_m2": 5.99, "resistivity_times_mean_free_path_along_worst_axis_1e-16_ohm_m2": 15.2, "spin_polarisation_of_current_percent": 28}, "ground_state": {"method": "r²SCAN", "program": "dft", "energy_above_hull_meV_per_atom": 64, "magnetic_order": "ferromagnetic"}, "notes_on_the_results": {"notes": ["The plasma frequency is 7.31 eV in the ab plane and 4.66 along c, with a root mean square of 6.55.", "The resistivity times λ is 5.99 × 10⁻¹⁶ Ω m² in the ab plane and 15.2 along c, with a harmonic mean of 7.51.", "The mean plasma frequency is 5.23 eV for the majority spin and 3.94 eV for the minority spin, which add in squares. In these sums the two spins have 0.17 and 0.51 states per eV and atom, with root-mean-square velocities of 9.02 and 3.86 × 10⁵ m/s. With one relaxation time, the current's spin polarisation is 28%, in favour of the majority spin.", "The remaining notes are on the crystal's structure and ground state.", "Another structure of this formula, one from Alexandria in space group P-1, lies 26 meV per atom below the crystal.", "Spin–orbit coupling takes the ground state's density of states at the Fermi level from 0.70 to 1.01 per eV per atom. So large a change may come from a sharp peak, and is then unreliable."]}, "run_times": {"this_property": ["r²SCAN single point with band energies (5 atoms, 1,600 k-points, bands at 132 k-points, spin-polarised): 62 s on 4 vCPUs (AMD EPYC).", "r²SCAN single point with band energies, 2 runs (5 atoms, 1,600 k-points, spin-polarised): 21 s (bands at 320 k-points) and 33 s (bands at 299 k-points) on 16 vCPUs (AMD EPYC).", "BoltzTraP2, band interpolation and Boltzmann transport, 2 runs (5 atoms, 19 bands): 26 s (299 irreducible k-points) and 28 s (132 irreducible k-points) on 4 vCPUs (AMD EPYC).", "Together these used 22 vCPU-minutes."]}}